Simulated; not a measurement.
{"film": "amorphous In–Ga oxide (In:Ga = 2:1)", "defect": "one added H", "method": "Plane-wave PAW DFT in VASP 6.6.1, with the potentials In_d, Ga_d_GW, Zn, O and H, at 450 eV, in a periodic amorphous cell of about 72 metal atoms, made self-consistent at the one k-point (¼, ¼, ¼). Each run begins with a rough one in PBEsol, which in a charged cell gives a BRMIX warning, as it starts from neutral atoms. Every run is a single point at a structure that r²SCAN relaxed in our DFT code, in a cell that a learned potential had quenched. A defect's structure is a minimum from a search about one site. It needn't be the lowest there, nor its charge the stable one. The cell has one defect for about 100 O, and a uniform background cancels any charge. Its O are matched to the perfect film's by the least movement, which also names any vacant site, and a distance from the defect is from the nearest of that site and its H. r²SCAN and LAK are meta-GGAs, and HSE06 is a screened hybrid. A quadrupole coupling, as NMR sees it, is C_Q = eQV_zz/h, where V_zz is the largest principal value in size of the electric field gradient at the nucleus, with the atoms at rest and no spin. η is that tensor's asymmetry, from 0 to 1, and near 1 the sign of C_Q means little. Q is 2.85783 for ²H, −25.58 for ¹⁷O, 772 for ¹¹⁵In, 107 for ⁷¹Ga and 122 for ⁶⁷Zn, in mb (Pyykkö, Mol. Phys. 116, 1328, 2018), the last good to 8%. The cores are frozen, so their polarisation is left out. The atoms described are any H, any hydroxyl's O, the nearest metal to any H on metal and, where electrons are trapped, the nearby metal or pair of metals whose spheres gain most s electrons in r²SCAN. Beside an H, those must also match the metals that hold the electrons in our DFT code. If that leaves no O or no metal, the most changed one is added, which is that within 4 Å whose 1s level the defect moves most, up or down. In, Ga and Zn count as bonded to O within 2.65, 2.35 and 2.5 Å, and to H within 2.45, 2.2 and 2.25, and H to O within 1.3.", "film's_making": "The film is modelled by 8 cubic, periodic and stoichiometric cells of 180 atoms, with no surface and no hydrogen of their own. A learned potential cooled each from a melt, at 10 K/ps from 1,900 to 700 K, at no pressure. r²SCAN relaxed the cells to zero pressure, though a cube keeps a shear stress of about 1 GPa, and aged them: it put a vacancy (neutral, and +2) or a proton at each O, or a hydride beside each metal atom, relaxed, undid that and relaxed again, and kept any form that was over 0.04 eV lower with no O–O or metal–metal bond. A wider search can still find lower ones. A sputtered or ALD film isn't made so, and its structure may differ.", "known_errors": "Against PySCF's r²SCAN with all electrons in 11 small molecules, the gradients at In, Ga and Zn were on average 10 to 12% too small with the usual potentials, and 2 to 4% with semicore ones, which free the next s and p shells. With either they were about 4% too small at O, and 3% too large at H. In four cells of amorphous InGaZnO₄, semicore potentials raised In's by 10%, Ga's by 9% and Zn's by 4%. No value here is corrected for that. In five defects' cells with the usual potentials, a cutoff of 600 eV or four k-points moved an element's in r²SCAN by under 1% on average. No larger cell was tried, and no second code has repeated a film.", "lab_check": "Against seven measured couplings of Zn, Ga and O in crystalline oxides and hydroxides, r²SCAN's median miss was 20%, which misses our bar of 15%, LAK's 20% and HSE06's 18%. r²SCAN's were 20 to 26% too small at three Ga, 43% at the one Zn, and up to 17% too large at three O. With semicore potentials, which we tried afterwards, its median miss was 18%. We found none at In or H, or in a film.", "series": "Quadrupole couplings: added H atoms in amorphous In–Ga oxide (In:Ga = 2:1)", "cell": {"name": "cell 2, site 149", "atoms_with_no_defect": "In48 Ga24 O108", "side_Å": 13.15, "film's_density_g/cm³": 6.44}, "charge": "−1", "hydrogen_is": "H on metal", "atoms_within_4_Å_of_the_defect_or_described_below,_by_their_numbers_in_this_cell,_xyz_in_Å": "H 180: 0.00 0.00 0.00; In 32: 1.79 0.27 0.12; In 19: 0.04 0.26 -2.18; In 42: -2.41 0.56 0.04; O 142: -1.74 -0.80 -1.68; O 162: -1.51 0.96 1.82; O 80: -1.35 1.87 -1.38; O 165: 1.46 1.77 -1.50; O 95: 1.79 -0.97 -1.86; O 149: 1.25 2.31 1.16; O 84: 1.71 -2.26 0.58; O 107: 1.95 -0.21 2.27; In 34: 0.32 1.19 2.76; O 144: -1.37 -2.41 1.24; In 20: 0.09 3.21 -0.43; In 7: 0.48 -2.62 2.22; In 39: -2.21 -2.64 -0.92; In 10: 1.62 -3.04 -1.41; O 73: 3.83 -0.40 0.17; O 75: -0.40 -3.55 -1.59; O 139: -3.68 -1.15 0.65", "about_this_form": ["This form came from a search for H on metal, which usually isn't the lowest at this charge: in r²SCAN a hydroxyl beside a metal–metal bond is often lower.", "The film doesn't go back once this defect is undone, so its changes include a lasting rearrangement."], "nuclei": [{"nucleus": "²H of atom 180", "is": "an H on metal", "neighbours_(and_how_many_O_each_metal_has)": "In at 1.81 Å (6 O), In at 2.20 Å (5 O); nearest O at 2.55 and 2.55 Å", "C_Q_MHz": {"r²SCAN": 0.046, "LAK": 0.048, "HSE06": 0.047}, "η": {"r²SCAN": 0.41, "LAK": 0.42, "HSE06": 0.42}}, {"nucleus": "¹⁷O of atom 149", "is": "the most changed O within 4 Å", "neighbours_(and_how_many_O_each_metal_has)": "In at 2.13 Å (6 O), In at 2.16 Å (6 O), In at 2.17 Å (6 O), In at 2.35 Å (6 O)", "from_the_defect_Å": 2.87, "in_the_perfect_film": "In at 2.08 Å (6 O), In at 2.14 Å (6 O), In at 2.15 Å (6 O), In at 2.40 Å (7 O)", "moved_from_there_Å": 0.11, "in_the_perfect_film_in_r²SCAN": {"C_Q_MHz": 2.43, "η": 0.85}, "C_Q_MHz": {"r²SCAN": 2.39, "LAK": 2.19, "HSE06": 2.56}, "η": {"r²SCAN": 0.86, "LAK": 0.86, "HSE06": 0.88}}, {"nucleus": "¹¹⁵In of atom 32", "is": "the nearest metal to an H on metal", "neighbours": "O at 2.15, 2.21, 2.24, 2.34, 2.35 and 2.57 Å; H at 1.81 Å; nearest metal In at 2.89 Å", "from_the_defect_Å": 1.81, "in_the_perfect_film": "O at 2.17, 2.18, 2.24, 2.26, 2.26, 2.40 and 2.42 Å; nearest metal Ga at 2.94 Å", "moved_from_there_Å": 0.21, "in_the_perfect_film_in_r²SCAN": {"C_Q_MHz": -184, "η": 0.75}, "C_Q_MHz": {"r²SCAN": -254, "LAK": -256, "HSE06": -265}, "η": {"r²SCAN": 0.75, "LAK": 0.74, "HSE06": 0.75}}], "other_atoms_within_4_Å": {"columns": "the atom (and its neighbours), its distance from the defect in Å, C_Q in MHz in the perfect film in r²SCAN, the same here in r²SCAN, LAK and HSE06, and η here in r²SCAN", "rows": ["In 19 (5 O and 1 H, was 5 O) 2.20 160 139 138 148 0.45", "In 42 (6 O) 2.48 196 -302 -302 -319 0.93", "O 142 (In3Ga) 2.55 -3.42 -3.39 -3.15 -3.57 0.15", "O 162 (In3) 2.55 5.23 -4.94 -4.56 -5.20 0.61", "O 80 (In3Ga) 2.69 -1.94 -2.43 -2.32 -2.51 0.55", "O 165 (In3Ga) 2.74 2.41 2.10 2.05 2.17 0.82", "O 95 (In4, was In3) 2.76 4.31 3.98 3.72 4.13 0.30", "O 84 (In3Ga) 2.89 3.62 4.47 4.21 4.62 0.15", "O 107 (In3Ga) 3.00 2.70 2.26 2.07 2.41 0.70", "In 34 (6 O) 3.02 -171 136 135 145 0.34", "O 144 (In3Ga) 3.04 3.38 3.02 2.85 3.09 0.33", "In 20 (6 O) 3.24 212 200 199 210 0.93", "In 7 (5 O) 3.47 290 290 286 306 0.74", "In 39 (6 O) 3.56 -352 -397 -395 -418 0.69", "In 10 (5 O) 3.72 -218 -210 -208 -223 0.69", "O 73 (In3Ga) 3.85 -1.65 -1.14 -1.09 -1.20 0.33", "O 75 (In3) 3.91 -3.04 4.21 3.84 4.49 0.82", "O 139 (In3Ga) 3.91 3.25 3.11 2.95 3.23 0.78"]}, "run_times": ["r²SCAN ground state, with core levels and field gradients, in VASP, 2 runs (180 to 181 atoms): 695 to 943 s each on 16 vCPUs (AMD EPYC, Intel Xeon).", "LAK ground state, with core levels and field gradients, in VASP (181 atoms): 758 s on 16 vCPUs (Intel Xeon).", "HSE06 ground state, with core levels and field gradients, in VASP (181 atoms): 3,511 s on 16 vCPUs (AMD EPYC)."]}